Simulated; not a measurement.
{"property": "capture of carriers at a defect's level", "host": "4H-SiC", "formula": "SiC", "space_group": "P6_3mc", "defect": "Ge on a site of Si next to an interstitial C", "symbol": "Ge_Si–C_i", "level": "(+2/+1)", "lies_on": "the hexagonal site of Si", "series": ["Capture at the levels of Ge_Si–C_i in 4H-SiC", "Capture at the (+2/+1) level of Ge_Si in 4H-SiC, alone and with a neighbouring defect", "Capture at the (+2/+1) level of C_i in 4H-SiC, alone and with a neighbouring defect"], "method": "Every value is calculated by DFT, and not measured, in our plane-wave PAW DFT code. Each is under its method's name: the screened hybrid HSE06; DD-r²SCAN, which is r²SCAN with a share of 1/ε∞ = 0.151 of unscreened exact exchange; the middle-range hybrid HISS; or plain r²SCAN, whose gap is too narrow. The cell has 160 sites, on r²SCAN's lattice, with a shifted 2×2×2 k-mesh and smooth cutoffs centred on 390 eV (HSE06, DD-r²SCAN, HISS and r²SCAN). Each charge's start came from a search of many sites, shapes and spins in r²SCAN and HSE06, on an earlier build. HSE06 relaxed those starts. To find two states that a downhill path joins, one charge's structure is then given the other charge and relaxed. Each method relaxed both states at those spins, and followed each along the line through the minima, with closed shells kept unpolarised. Lower electronic states were searched for at both minima's structures, and not at the other points. The points take a looser SCF tolerance than the default, which moved a test's energy by under 0.2 meV. Where the carrier leaves its orbital on the defect, the difference of the two curves is extended as a straight line. Levels have Kumagai and Oba's correction (Phys. Rev. B 89, 195205), and count from that method's own band edges. The ions beyond the cell are added, as a second vibration that a point charge displaces, to the relaxation energies, Huang–Rhys factors, light, barriers and cross-sections. Cross-sections follow Alkauskas, Yan and Van de Walle (Phys. Rev. B 90, 075202), on each method's anharmonic curves. All take HSE06's electron–phonon coupling with the bands within 26 meV of the edge, uncorrected for the cell's charge, and a point charge's Sommerfeld factor at HSE06's harmonic mean mass. That analysis is by our own code. There is no spin–orbit coupling, dispersion term, vibrational entropy or narrowing of the gap by vibrations.", "lab_check": {"result": "This kind missed most of the marks that were set before it was compared with measurements. Only its levels passed. The figures are HSE06's, mostly for Si, Ge and GaN, and no gate oxide or silicon nitride was checked.", "levels": "Passed in HSE06 and DD-r²SCAN, and missed in the other two. 55 of 57 were found, and missed by 0.13 eV on average (10% of the gap), and by up to 0.67. DD-r²SCAN's missed by 0.13, HISS's by 0.18 and r²SCAN's by 0.28. Differences within a host missed by 0.14 eV, which is 90% of their mean size, though those over 0.2 eV had the right sign in 93% of pairs. The only three in oxides (Ga₂O₃ and ZnO) were all about 0.4 eV too shallow (34 to 71% of their depth). HSE06's gaps of GaN and AlN are 8% too narrow, and the other hybrids' 5 to 16% too wide. Oxides' gaps may be further off.", "relaxation_energies": "Missed. 20 were too large by 0.17 eV on average (53% of the measured mean), as an offset and not a factor, and the other hybrids' were larger still. In GaN about 0.07 eV of that comes from how the measured ones are defined. Changes within a host were good to 28%, and those over 0.1 eV had the right sign in 96% of pairs. Ten phonon energies were 37% too low, largely as they leave out the ions beyond the cell.", "light": "Missed. All 16 energies were too low, by 0.45 eV on average (17%; DD-r²SCAN's missed by 12% and HISS's by 11%) and by up to 1.3 in ZnO, though changes over 0.2 eV within a host all had the right sign. Ten widths in GaN were within 11% on average, but their order was unreliable.", "cross_sections": "Missed badly. 30 of 44 got a value. The 16 that release under three times their relaxation energy were off by a median factor of 10, and by up to 10⁵. The other 14 were off by a median factor of about 6,000, and by up to 10¹⁰ or more, nearly all too low, as were all 7 at attractive centres.", "barriers": "Missed. The cross-sections' own had a value for only 11, which missed by 0.02 eV on average, or as much as their size. Of the 16 classical barriers on the curves, 8 were under 0.1 eV, and the rest were 0.12 to 2.3 eV. So a high barrier or a small cross-section here doesn't show that the real capture is slow."}, "known_error": "A random sample, of 69 levels of 25 defects, was repeated in HSE06 in a cell about twice as large, at one k-point. In gaps over 2 eV the levels moved by 0.3% of the gap on average, the relaxation energies by 1.5% of their mean and the barriers by 5% of theirs. In narrower gaps those were 1.3%, 7% and 27%, the last mostly in a few cases. Cross-sections typically moved under twofold, but at worst by over 10⁵ (in Ge). By the later, fuller set of those repeats, about one in nine distances between the minima, and one in seven Huang–Rhys factors, moved by 10% or more. Searching 26 crossings in all coordinates changed their barriers by about 20% of their mean, and lowered 5 by over 0.1 eV. In a small cell, VASP's HSE06 repeated 172 sums of the two relaxation energies to 0.3% of their mean in the wider gaps, and to 0.5% in the narrower. In one more it ended in another electronic state, and was 55% higher. A barrier that rests on an extended curve is rough. Searching 61 defects again, with three times the random moves, found a lower state at 7 of their 183 stable charges (4%).", "definitions": "Q is the mass-weighted distance along the straight line from the higher charge's minimum (x = 0) to the lower's (x = 1). A charge's relaxation energy is its energy at the other's structure above its own minimum. Its phonon energy is from the cell's curvature along Q about that minimum, and its Huang–Rhys factor counts the phonons in its relaxation. A barrier on the curves is the least classical energy at which the two states meet, with the carrier at its band's edge. Tunnelling or a crossing off the line can make a real activation energy far lower, and a repulsive centre's field adds to it. Marcus's is (released − λ)²/4λ, for the mean relaxation energy λ, where the two are within twofold. A capture is inverted if it releases more than the final charge's relaxation energy. Light's energies are vertical ones, between the level and that band's edge. They're given where they lie in the gap and both charges keep the carrier on the defect, and don't show that it glows. A width is at half height, for a Gaussian. It takes one vibration along the line for all those in the cell, and so is narrower than they would give wherever soft and stiff ones both take part. A cross-section is for direct capture by many phonons alone, into one final structure, and is the coefficient over √(3kT/m), with the density-of-states mass. It leaves out capture through excited or hydrogen-like states, other vibrations, Auger capture and light, so a real one can be far larger. The carrier is taken to be in its band, though many oxides trap holes by themselves. A host's atom between the sites, with an empty site beside it, has sometimes just swung aside by about 1 Å, with its bonds whole. A small v is a vacancy.", "band_gap_eV": {"HSE06": 3.14, "DD-r²SCAN": 3.5, "HISS": 3.68, "r²SCAN": 2.61}, "level_above_valence_band_eV": {"HSE06": 1.08, "DD-r²SCAN": 1.15, "HISS": 1.25, "r²SCAN": 0.72}, "distance_between_the_minima_u½Å": {"HSE06": 1.21, "DD-r²SCAN": 1.17, "HISS": 1.22, "r²SCAN": 1.12}, "longest_move_of_an_atom_Å": {"HSE06": 0.1, "DD-r²SCAN": 0.09, "HISS": 0.1, "r²SCAN": 0.09}, "part_of_each_relaxation_energy_from_ions_beyond_the_cell_eV": 0.09, "states": [{"charge": 2, "net_spin_μB": 0, "structure_in_HSE06": "One Ge lies 0.30 Å from a 4-fold site of Si, with 4 C at 1.91 to 2.00 Å. One C lies 0.64 Å from a 4-fold site of C, with 1 C at 1.25 Å and 2 Si at 1.88 Å. Those two atoms are 2.61 Å apart. Of the host's other atoms, these have drawn apart: Si–C from 1.89 to 2.61 Å and C–Si from 1.89 to 2.61 Å.", "relaxation_energy_eV": {"HSE06": 0.54, "DD-r²SCAN": 0.54, "HISS": 0.6, "r²SCAN": 0.47}, "phonon_energy_meV": {"HSE06": 51, "DD-r²SCAN": 53, "HISS": 54, "r²SCAN": 51}, "Huang_Rhys_factor": {"HSE06": 9.5, "DD-r²SCAN": 9.2, "HISS": 10.0, "r²SCAN": 8.2}}, {"charge": 1, "net_spin_μB": 1, "structure_in_HSE06": "One Ge lies on a 4-fold site of Si, with 4 C at 1.91 to 1.95 Å. One C lies 0.68 Å from a 4-fold site of C, with 1 C at 1.30 Å and 2 Si at 1.82 to 1.83 Å. Those two atoms are 2.61 Å apart. Of the host's other atoms, these have drawn apart: Si–C from 1.89 to 2.58 Å and C–Si from 1.89 to 2.59 Å.", "relaxation_energy_eV": {"HSE06": 0.52, "DD-r²SCAN": 0.51, "HISS": 0.58, "r²SCAN": 0.44}, "phonon_energy_meV": {"HSE06": 53, "DD-r²SCAN": 54, "HISS": 56, "r²SCAN": 52}, "Huang_Rhys_factor": {"HSE06": 8.9, "DD-r²SCAN": 8.4, "HISS": 9.5, "r²SCAN": 7.4}}], "electron_capture": {"reaction": "Ge_Si–C_i(+2) + e⁻ → Ge_Si–C_i(+1)", "centre": "attractive", "energy_released_eV": {"HSE06": 2.06, "DD-r²SCAN": 2.35, "HISS": 2.43, "r²SCAN": 1.89}, "barrier_rests_on_an_extended_curve_in": "HSE06, HISS and r²SCAN", "barrier_on_the_curves_eV": {"DD-r²SCAN": "not found, as too few points count"}, "Marcus's_barrier_eV": {"HSE06": 1.12, "DD-r²SCAN": 1.61, "HISS": 1.43, "r²SCAN": 1.13}, "emitted_light_eV": {"HSE06": 1.54, "DD-r²SCAN": 1.85, "HISS": 1.84, "r²SCAN": 1.45}, "its_width_at_0_K_eV": {"HSE06": 0.38, "DD-r²SCAN": 0.39, "HISS": 0.42, "r²SCAN": 0.37}, "absorbed_light_that_frees_the_carrier_eV": {"HSE06": 2.6, "DD-r²SCAN": 2.89, "HISS": 3.02, "r²SCAN": 2.36}, "doubts_on_the_cross_section": "In HSE06 the capture releases over three times its relaxation energy, where one vibration gives far too little, and other routes usually take over. An attractive centre often captures much faster through its hydrogen-like states.", "direct_multiphonon_cross_section_at_300_K_cm²": {"HSE06": 3.3e-23, "HISS": "under 1e-24", "r²SCAN": 1.7e-23}, "in_HSE06": {"coupling_eV_per_u½Å": 0.01, "coupling_taken_at": "Ge_Si–C_i(+1)", "Sommerfeld_factor_at_300_K": 19.0, "coefficient_at_300_K_cm³_per_s": 6.6e-16, "cross_section_cm²": {"150 K": 2.1e-23, "450 K": 1.1e-22}, "its_activation_energy_near_300_K_eV": 0.05}}, "hole_capture": {"reaction": "Ge_Si–C_i(+1) + h⁺ → Ge_Si–C_i(+2)", "centre": "repulsive", "energy_released_eV": {"HSE06": 1.08, "DD-r²SCAN": 1.15, "HISS": 1.25, "r²SCAN": 0.72}, "barrier_on_the_curves_eV": {"r²SCAN": 0.04}, "Marcus's_barrier_eV": {"HSE06": 0.14, "DD-r²SCAN": 0.19, "HISS": 0.19, "r²SCAN": 0.04}, "emitted_light_eV": {"HSE06": 0.54, "DD-r²SCAN": 0.61, "HISS": 0.66, "r²SCAN": 0.24}, "its_width_at_0_K_eV": {"HSE06": 0.42, "DD-r²SCAN": 0.43, "HISS": 0.45}, "absorbed_light_that_frees_the_carrier_eV": {"HSE06": 1.6, "DD-r²SCAN": 1.66, "HISS": 1.84, "r²SCAN": 1.15}, "direct_multiphonon_cross_section_at_300_K_cm²": {"HSE06": 4.4e-19, "DD-r²SCAN": 2e-19, "HISS": 1.8e-19, "r²SCAN": 3.4e-18}, "its_range_among_the_hybrids_in_decades": 0.4, "in_HSE06": {"coupling_eV_per_u½Å": 0.021, "coupling_taken_at": "Ge_Si–C_i(+2)", "Sommerfeld_factor_at_300_K": 0.0028, "coefficient_at_300_K_cm³_per_s": 4e-12, "cross_section_cm²": {"150 K": 5.5e-20, "450 K": 1.4e-18}, "its_activation_energy_near_300_K_eV": 0.08}}, "agreement_between_methods": {"the_level_lies": {"in the gap's lower half": "HSE06, DD-r²SCAN, HISS and r²SCAN"}, "the_lower_barrier_on_the_curves_is": {"the hole's": "HSE06, HISS and r²SCAN"}, "the_electron's_capture_is": {"inverted": "HSE06, DD-r²SCAN, HISS and r²SCAN"}, "the_hole's_capture_is": {"inverted": "HSE06, DD-r²SCAN, HISS and r²SCAN"}, "range_of_λ_among_the_hybrids_as_percent_of_its_mean": 13}, "atoms_in_HSE06": {"orbital_that_takes_the_carrier": "By Löwdin's projections at x = 0.5 and one k-point, which can make like atoms differ, it has 41% on C1 (mostly p) and 21% on C2 (mostly p), and 4% on the half of the atoms that is furthest from the defect.", "bonds_and_near_distances_that_change_most_Å_from_+2_to_+1": ["C2–Ge1 2.001 → 1.913", "Si2–C1 1.883 → 1.822", "Si1–C1 1.883 → 1.826", "C2–C1 1.252 → 1.303", "Si3–C2 1.861 → 1.816", "Si4–C4 1.885 → 1.853"], "columns": "atom | place at x = 0, in Å from the defect's middle | move to x = 1, in Å | moments at x = 0 and 1, in μB | Bader charges likewise", "nearest_atoms": ["C1 | -1.12 -0.65 -0.16 | -0.02 -0.02 0.03 | 0.00 0.31 | -1.00 -1.28", "Ge1 | 1.12 0.65 0.16 | -0.04 0.04 -0.04 | 0.00 0.05 | 1.60 1.61", "C2 | -0.30 -0.17 -0.98 | 0.03 0.02 0.03 | 0.00 0.25 | -0.79 -1.01", "Si1 | -2.48 0.60 0.24 | 0.05 -0.03 0.04 | 0.00 0.04 | 2.87 2.88", "Si2 | -0.72 -2.44 0.24 | -0.05 0.02 -0.04 | 0.00 0.05 | 2.87 2.88", "C3 | 2.52 -0.43 -0.57 | -0.01 0.02 0.00 | 0.00 0.00 | -2.48 -2.51", "C4 | 0.89 2.40 -0.57 | 0.03 0.06 0.00 | 0.00 0.03 | -2.48 -2.53", "C5 | 0.86 0.50 2.06 | -0.01 0.01 -0.02 | 0.00 0.00 | -2.49 -2.51", "Si3 | -0.62 -0.36 -2.80 | 0.04 -0.04 0.08 | 0.00 0.05 | 2.90 2.90", "Si4 | 2.44 3.23 0.10 | 0.01 0.02 0.00 | 0.00 0.01 | 2.86 2.87"]}, "curves_in_HSE06": {"columns": "x | Q in u½Å | the cell's energy in eV above its own minimum, of Ge_Si–C_i(+2) | of Ge_Si–C_i(+1). Brackets mark a point that the curve leaves out, as one charge's electrons are changing their state there or before it, and a dash one that wasn't obtained.", "points": ["-2.39 | -2.88 | 2.600 | –", "-1.75 | -2.11 | 1.400 | –", "-1.15 | -1.39 | 0.601 | –", "-0.56 | -0.67 | 0.141 | (0.922)", "0.00 | 0.00 | 0.000 | 0.432", "0.25 | 0.30 | 0.028 | 0.258", "0.50 | 0.60 | 0.112 | 0.119", "0.75 | 0.90 | 0.252 | 0.030", "1.00 | 1.21 | 0.446 | 0.000", "1.54 | 1.86 | 1.049 | 0.145", "2.10 | 2.53 | 1.919 | 0.604", "2.66 | 3.21 | 3.036 | 1.402", "3.26 | 3.92 | 4.409 | 2.600"]}, "host_crystal": {"primitive_cell_Å": ["3.0779 0.0000 0.0000", "-1.5390 2.6655 0.0000", "0.0000 0.0000 10.0772"], "supercell_matrix": [[0, 4, 0], [2, -1, -1], [-5, -2, 0]], "nearest_image_Å": 12.3, "means_over_directions_in_r²SCAN": {"optical_permittivity": 6.64, "static_permittivity": 10.0, "mean_longitudinal_optical_phonon_meV": 121}, "masses_of_one_band_and_valley_in_HSE06": {"electron": {"density_of_states": 0.35, "harmonic_mean": 0.34}, "hole": {"density_of_states": 1.6, "harmonic_mean": 0.68}}}, "notes_on_the_results": {"notes_with_values_in_HSE06_unless_they_name_another_method": ["In the search for starts this pair at +2 and +1 lay above its separated parts at every Fermi level, so there it isn't bound, and would last only while they can't move."]}, "run_times": ["HSE06 relaxation and search for lower electronic states in our DFT code, 3 runs (161 atoms): 21 to 42 s each on one H100.", "HSE06 in our DFT code: both charges' relaxations, the points of both curves, and the searches for lower electronic states (161 atoms): 170 s on one H100.", "HSE06 relaxation of the perfect supercell, and band edges in the primitive cell, in our DFT code (160 atoms): 12 s on one H200.", "HSE06 electron–phonon couplings with the band edges in our DFT code (161 atoms): 111 s on one H100.", "DD-r²SCAN in our DFT code: both charges' relaxations, the points of both curves, and the searches for lower electronic states (161 atoms): 201 s on one H100.", "DD-r²SCAN relaxation of the perfect supercell, and band edges in the primitive cell, in our DFT code (160 atoms): 15 s on one H100.", "HISS in our DFT code: both charges' relaxations, the points of both curves, and the searches for lower electronic states (161 atoms): 269 s on one H100.", "HISS relaxation of the perfect supercell, and band edges in the primitive cell, in our DFT code (160 atoms): 33 s on one H200.", "r²SCAN in our DFT code: both charges' relaxations, the points of both curves, and the searches for lower electronic states (161 atoms): 957 s on 32 vCPUs (AMD EPYC 9755).", "r²SCAN relaxation of the perfect supercell, and band edges in the primitive cell, in our DFT code (160 atoms): 17 s on 32 vCPUs (AMD EPYC)."]}